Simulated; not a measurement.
{"formula": "NaPu5Cl12", "space_group": "C2/m", "property": "plasma frequency and Fermi velocity", "method": {"name": "r²SCAN+rVV10", "program": "The DFT code and BoltzTraP2 26.3.1", "known_error": "In our tests on 28 metals, its plasma frequencies missed the measured ones by 13% in the median and were mostly too high, most of all in the magnets Fe and FeSn, at 1.7 and 2.6 times the measured."}, "notes": ["BoltzTraP2 interpolated the bands from 398 irreducible k-points. The sums over the Fermi surface are at 300 K, without spin–orbit coupling. The plasma frequency is Drude's, unscreened. All electrons are taken to have one mean free path λ, which isn't calculated. Correlations that make electrons heavier are left out.", "In reality an actinide's 5f bands are much changed by spin–orbit coupling and by correlation, which are left out, so these figures are only a rough guide wherever those bands reach the Fermi level.", "These are the figures of the magnetic order that is given, and can change much with that order.", "The remaining notes are on the crystal's structure and ground state.", "A partly filled 5f shell has several states in r²SCAN, and a calculation can end in one that is up to 0.1 eV per atom above the lowest, with another gap and another ranking of the magnetic orders. In our tests, r²SCAN's volumes for metals with moments on plutonium ran from 6% too small to 10% too large. In our tests, r²SCAN put plutonium's dihalides, Pu₂Cl₅ and Pu₂Br₅ 50 to 150 meV per atom below mixtures of the metal and the trihalide. That is doubtful, since a study of the phase diagram of Pu and PuCl₃ found no lower chloride (Los Alamos report LADC-5728).", "The ground state's moments on plutonium are the spins alone, without the orbital moments that spin–orbit coupling brings. The real moments on plutonium, and their order, may be quite different, and in many such metals they vanish.", "DFT can miss strong correlation in the 5f bands of plutonium, so the real states at the Fermi level may be quite different.", "Without a U, r²SCAN+rVV10 can turn an insulating oxide or halide with moments into a metal.", "r²SCAN+rVV10 can give a metal moments that are too large, or that the real one lacks, and can choose the wrong order."], "caution": "The crystal's structure or ground state is in some doubt; see the notes after the results.", "values": {"plasma_frequency_eV": 0.4, "rms_fermi_velocity_1e5_m_per_s": 0.45, "resistivity_times_mean_free_path_1e-16_ohm_m2": 155, "lowest_plasma_frequency_eV": 0.24, "highest_plasma_frequency_eV": 0.52, "resistivity_times_mean_free_path_along_best_axis_1e-16_ohm_m2": 103, "resistivity_times_mean_free_path_along_worst_axis_1e-16_ohm_m2": 347, "spin_polarisation_of_current_percent": 100}, "structure": {"cell": {"a": 8.082, "b": 13.917, "c": 8.774, "beta": 108.01}, "sites": [["Na", "2a", 0, 0, 0], ["Pu", "2d", 0, 0.5, 0.5], ["Pu", "4g", 0, 0.3331, 0], ["Pu", "4h", 0, 0.1672, 0.5], ["Cl", "4i", 0.2085, 0, 0.6249], ["Cl", "4i", 0.3796, 0, 0.1354], ["Cl", "8j", 0.2089, 0.3335, 0.6256], ["Cl", "8j", 0.1216, 0.1667, 0.8647]], "relaxed_in": "r²SCAN+rVV10", "starting_structure": "a calculated one from the Alexandria database"}, "ground_state": {"method": "r²SCAN+rVV10", "program": "dft", "energy_above_hull_meV_per_atom": 75, "magnetic_order": "ferromagnetic"}, "notes_on_the_results": {"notes": ["The plasma frequency is 0.52 eV along b, 0.40 at 2° from a and 0.24 at 2° from the normal to the ab plane, with a root mean square of 0.40.", "The resistivity times λ is 103 × 10⁻¹⁶ Ω m² along b, 149 at 5° from a and 347 at 5° from the normal to the ab plane, with a harmonic mean of 155.", "The mean plasma frequency is 0.40 eV for the majority spin and 0.00 eV for the minority spin, which add in squares. In these sums the two spins have 0.80 and 0.00 states per eV and atom. With one relaxation time, the current's spin polarisation is 100%, in favour of the majority spin.", "The remaining notes are on the crystal's structure and ground state.", "The crystal's relaxation moved far from the starting structure.", "The crystal's strongest bonds, judged by their lengths, formed layers before its relaxation, and now form a three-dimensional network."]}, "run_times": {"this_property": ["r²SCAN+rVV10 single point with band energies, 5 runs (18 atoms, 192 k-points, spin-polarised): from 1.9 min (bands at 55 k-points) to 21 min (bands at 398 k-points) on 16 vCPUs, summing to 53 min.", "BoltzTraP2, band interpolation and Boltzmann transport, 3 runs (18 atoms, 16 bands): from 4 s (398 irreducible k-points) to 5 s (129 irreducible k-points) on 4 vCPUs, summing to 14 s.", "Together these used 14 vCPU-hours."]}}